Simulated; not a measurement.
{"formula": "ErPtAl", "space_group": "Pnma", "property": "optical response and colour of a metal", "method": {"name": "r²SCAN", "program": "our DFT code", "known_error": "In our tests on 21 metals, its reflectance near 633 nm missed the measured one by 4 percentage points in the median, but by 19 to 28 in copper, TiN and AuAl₂, and in an earlier test by 38 in VN."}, "notes": ["The spectrum is that of independent particles, without local fields or spin–orbit coupling. The free electrons' damping isn't calculated, but taken as 0.1 eV. The transitions between bands are smeared by 0.1 eV, and their lifetimes, which would smooth peaks and dips, are left out.", "A reflectance is a flat surface's at normal incidence, and the colour is that of its mirror reflection in daylight. They and ε are means over polarisations. The film is free-standing and has that mean ε, and the sunlight is AM1.5G. The sphere is far smaller than the wavelength, and a value for a range is a mean over photon energy.", "The 4f electrons of Er are held in the core, so every transition from or to them is missing.", "The lowest plasmon is taken as the first energy at which ε₁ rises through zero with an ε₂ under 2, or under 5 if that zero is sharp. The strongest peak of energy loss can lie far higher. Over 8 eV ε₁ often grazes zero, so the plasmon can be many eV wide, and another zero could have counted. Its energy hasn't been tested against measurement.", "The remaining notes are on the crystal's structure and ground state.", "Er is calculated as trivalent, with its 4f electrons held in the core, so their moment and levels are left out. Its PAW file is pslibrary's, regenerated with an added f projector that was set by agreement with VASP.", "The ground state's values with spin–orbit coupling are our DFT code's without it, plus the changes that VASP finds in r²SCAN, since our DFT code can't add it with our PAW files that hold 4f electrons in the core."], "caution": "The crystal's structure or ground state is in some doubt; see the notes after the results.", "values": {"unscreened_plasma_energy_of_free_electrons_eV": 3.74, "least_unscreened_plasma_energy_over_polarisations_eV": 2.98, "polarisation_of_plasmon_and_onset": "along a", "lowest_plasmon_eV": 15.21, "interband_onset_eV": null, "reflectance_percent": {"450 nm": 50, "550 nm": 50, "633 nm": 56, "650 nm": 57}, "permittivity_at_633_nm": {"ε1": -3.0, "ε2": 16}, "interband_ε2": {"0.5 eV": 39, "0.75 eV": 43, "1 eV": 42, "1.25 eV": 35, "1.5 eV": 24, "2 eV": 15, "3 eV": 12, "5 eV": 6.7}, "plasmonic_quality_−ε1/ε2_at_633_nm": 0.19, "colour_CIELAB": {"L*": 77, "a*": 5, "b*": 2, "C*": 5}, "sunlight_absorbed_by_an_opaque_piece_percent": 42, "daylight_through_a_10_nm_film_percent": 31, "width_of_hyperbolic_range_eV": 0.0, "absorption_of_a_small_sphere_in_water_um2_per_um3": {"400 to 700 nm": 19, "700 to 1350 nm": 5.1}, "mean_interband_ε2_from_800_to_2500_nm": 37}, "structure": {"cell": {"a": 6.803, "b": 4.381, "c": 7.688}, "sites": [["Er", "4c", 0.0292, 0.25, 0.1808], ["Pt", "4c", 0.27, 0.25, 0.8821], ["Al", "4c", 0.1435, 0.25, 0.5629]], "relaxed_in": "r²SCAN", "starting_structure": "a calculated one from the Materials Project"}, "ground_state": {"method": "r²SCAN", "program": "our DFT code", "energy_above_hull_meV_per_atom": 0, "magnetic_order_without_4f_moments": "none"}, "notes_on_the_results": {"notes": ["The free electrons' plasma energy is 3.74 eV (4.1 along a, 4.1 along b and 3.0 along c). The plasmon is given for light polarised along a, where the crystal conducts best. That polarisation's ε₁ first rises through zero at 3.25 eV, but with an ε₂ of 6.8 that is too damped to count as a plasmon. The lowest zero that is sharp, or has little loss, is the plasmon at 15.21 eV.", "Up to 8 eV, the mean ε₂ of the transitions between bands has a local peak of 9.2 at 4.1 eV. For light polarised along a, the ε₂ of the transitions between bands is already over 1 at 0.3 eV, the lowest energy that is looked at, so no onset is given. A clear window, in which it stays under 1 just above the plasmon, is looked for only where the plasmon lies under 5 eV.", "At 633 nm, by axis, ε is −8.5 + 15i along a, −5.0 + 14i along b and 4.6 + 18i along c. Depending on the polarisation, it reflects 63% along a, 56% along b and 49% along c, a contrast of 14 points.", "The absorption of a small sphere of it in water has no strong, clear peak between 0.5 and 5 eV, but rises to 65 μm² per μm³ by 5 eV. The sphere's plasmon needs ε₁ near −3.5 and a small ε₂.", "From 3.25 eV to 5.58 eV, ε₁ is negative for one polarisation and positive for another, and that is the widest of several such stretches. But to count as hyperbolic it has to be larger in size than ε₂ in both, and no such range is 0.05 eV wide. Within that stretch it comes nearest at 3.61 eV, where ε is 1.6 + 7.6i along a, 3.1 + 6.8i along b and −3.4 + 7.7i along c.", "The remaining notes are on the crystal's structure and ground state.", "Learned potentials relaxed some other structures of this formula and put them higher, and DFT didn't calculate them, so one may still be lower."]}, "run_times": {"this_property": ["Our DFT code, r²SCAN single point with independent-particle optics (12 atoms, 280 k-points, 107 empty bands): 97 min on 4 vCPUs (AMD EPYC)."]}}